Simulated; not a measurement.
{"formula": "Ti5Co6Zn", "space_group": "Immm", "property": "magnetic ground state among collinear orders", "method": {"name": "r²SCAN", "program": "dft", "known_error": "On metals of V to Ni other than oxides and halides in our tests, it told rightly whether a magnet has a net moment or is an antiferromagnet in 82 of 96, made strong magnets' net moments 14% too large on average, and gave moments to 13 of 22 that have no magnetic order. Its competing phases and elements may have used any of our builds. Put on one zero, their energies agreed within 0.13 meV per atom in nine of ten, but about one magnetic run in fifty ended in another state."}, "notes": ["The moments are spins alone, and a site's is that within a sphere whose radius is about 0.4 of its atom's shortest bond.", "A label such as Ti1 counts that element's sites, in the structure's order.", "The polarisation is averaged over about 0.1 eV.", "Moments that are too large can reverse the polarisation's sign, as they do in iron.", "r²SCAN puts the magnetic metals Cr, Fe and Co too low in energy beside many of their compounds, so one that has been made can seem unstable, most of all where that element is among its competing phases.", "In our tests r²SCAN made most magnetic metals' net moments too large, a few by over half. A weak moment can be several times too large, and even a large one may not be real."], "caution": "Some of these results are doubtful; see the notes after them.", "values": {"magnetic_order": "ferromagnetic", "kind_of_order_is_decided_in_this_method": true, "net_moment_μB_per_formula_unit": 4.0, "magnetisation_T": 0.3, "site_moments_μB": {"Ti1": -0.31, "Ti2": -0.36, "Ti3": -0.35, "Co1": 1.18, "Co2": 1.25, "Zn": -0.05}, "spin_polarisation_at_fermi_level_percent": 89, "list_of_orders": [{"order": "parallel spins", "energy_meV_per_magnetic_atom": 0}, {"order": "spins opposed in none of the Co1–Co1 pairs at 2.82 Å, 2/3 of the Co2–Co2 pairs at 2.89 Å and 1/3 of the Co1–Co2 pairs at 4.14 Å", "energy_meV_per_magnetic_atom": 42}, {"order": "spins opposed in none of the Co1–Co1 pairs at 2.82 Å, 1/3 of the Co2–Co2 pairs at 2.89 Å and 2/3 of the Co1–Co2 pairs at 4.14 Å", "energy_meV_per_magnetic_atom": 68}, {"order": "spins opposed in all of the Co1–Co1 pairs at 2.82 Å, 1/3 of the Co2–Co2 pairs at 2.89 Å and 2/3 of the Co1–Co2 pairs at 4.14 Å", "energy_meV_per_magnetic_atom": 72}]}, "structure": {"cell": {"a": 4.18, "b": 5.931, "c": 12.545}, "sites": [["Ti", "2a", 0, 0, 0], ["Ti", "4i", 0, 0, 0.341], ["Ti", "4j", 0.5, 0, 0.1684], ["Co", "4h", 0, 0.2621, 0.5], ["Co", "8l", 0, 0.2443, 0.1706], ["Zn", "2d", 0.5, 0, 0.5]], "relaxed_in": "r²SCAN", "starting_structure": "a calculated one from the Alexandria database"}, "ground_state": {"method": "r²SCAN", "program": "dft", "energy_above_hull_meV_per_atom": 2}, "notes_on_the_results": {"notes": ["By their coarse meshes of k-points, the list's energies can be several meV off.", "The opposed moments on Ti are too small to count in the order's name, and over 0.5 μB they would make it ferrimagnetic.", "This is the lowest state found from 20 collinear starts. The list's distances and energies, per Co, are from rougher runs with fewer k-points, on the structure relaxed from parallel spins. With the two compared states relaxed and with the full k-points, the best other state of short period (spins opposed in none of the Co1–Co1 pairs at 2.82 Å, 1/3 of Co2–Co2 at 2.89 Å and 2/3 of Co1–Co2 at 4.14 Å) lies 60 meV per Co higher. An order that turns over less often, as with two layers up and two down, or unevenly, as with one spin in four, lies closer to parallel spins, at +38 meV per Co with the full k-points, but isn't counted as the best other state. The list leaves out further states, from +74 up."]}}